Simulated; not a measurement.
{"material": "amorphous Al₀.₇Si₀.₃O₀.₃₇N₀.₈₆ on GaN", "family": "amorphous insulators on GaN and silicon carbide", "design": {"channel": "GaN", "host": "Al", "guest": "Si", "share": 0.3, "nitrogen": 0.7}, "what": "one cell of amorphous Al₀.₇Si₀.₃O₀.₃₇N₀.₈₆", "formula": "Al42N52O21Si18", "method": "Quenched from the melt with the learned potential PET-MAD, which also gave the vibrations, and relaxed with its cell in r²SCAN (our DFT code). The gap with vibrations is from one snapshot, so its difference from the gap at rest is noisy. A gap is at Γ. It passes over one filled level for every 20 anions, and up to as many empty ones that are spread over fewer than ten atoms. Our DFT code is version 0.2.0, and VASP is version 6.6.1, in our patched build r10. PET-MAD gives forces in two ways, as the gradient of its energy and by a quicker direct prediction, which needn't agree with it. This cell was quenched with the gradient, and the glasses in the method's own check against measurements with the direct forces. The optical permittivity is from r²SCAN in VASP.", "check_against_measurements": {"summary": "Barriers for holes were compared with 18 photoemission values from three groups, mostly of simple oxides on GaN. A change of insulator within one group's values was 0.63 eV off, against 1.03 eV for predicting no change, but among the metal oxides alone it was hardly better than predicting no change. Barriers for electrons failed the same check (1.6 eV off, no better than no change), and oxynitrides, the interface's own dipole and the other properties are unchecked.", "properties": {"barrier for holes": {"bar": "missed, with an error in a change of 0.63 eV, where 0.5 was allowed and predicting no change gives 1.03", "least_change_taken_as_resolved": "0.65 eV"}}, "failed": {"barrier for electrons": "an error in a change of 1.63 eV, against a bar of 0.50 and 1.60 for predicting no change"}}, "known_limit": "Against 12 measured cases on GaN and SiC, ten of this method's conduction edges were within about 0.8 eV, as often high as low. MgO's was about 3 eV too low, and that of an oxide of Al and Ti 1.5 eV too high. So a change in the barrier for electrons between insulators was no better than predicting none.", "caveats": ["By our own rule, a cell is partly crystallised if its cations' strongest Bragg peak is over half a perfect crystal's. Glassy ones have 0.15 to 0.4 of it, and some lie between.", "The hybrid's gaps of these glasses can miss those of real films by about 2 eV either way. Silica's is 9.9 eV against a measured 8.9 (Afanas'ev and Stesmans, 2000), and MgO's barriers on GaN are 2.3 eV for holes and 0.1 for electrons, against a measured 1.2 and 2.8 (Supardan and colleagues, 2019)."], "quench_ps": 13.8, "partly_crystallised": false, "density_g_cm3": 3.07, "optical_permittivity_zz": 3.86, "gap_ev": {"r2scan": 3.331, "hse06": 4.137, "dielectric_dependent_pbe0": 4.952, "dielectric_dependent_pbe0_with_vibrations": 4.678}, "cations": {"Al": {"anions_around": 4.19, "median_bond_angstrom": 1.873}, "Si": {"anions_around": 4.056, "median_bond_angstrom": 1.733}}, "largest_force_left_ev_angstrom": 0.05, "structure_from_learned_potential": {"lattice_angstrom": [[11.34, 0.0, 0.0], [0.0, 11.34, 0.0], [0.0, 0.0, 11.34]], "sites_fractional": [["Al", 0.3651, 0.9602, 0.8883], ["Al", 0.8469, 0.0713, 0.7742], ["N", 0.4955, 0.8996, 0.1745], ["N", 0.1454, 0.7185, 0.4122], ["O", 0.2083, 0.2409, 0.6468], ["N", 0.1639, 0.9902, 0.5801], ["Si", 0.8594, 0.4548, 0.4349], ["Si", 0.0827, 0.4928, 0.7801], ["Al", 0.3907, 0.5788, 0.192], ["O", 0.2397, 0.0839, 0.8339], ["O", 0.78, 0.1629, 0.4004], ["Al", 0.6463, 0.2389, 0.0737], ["O", 0.1205, 0.8984, 0.2183], ["Si", 0.332, 0.5673, 0.796], ["O", 0.6524, 0.066, 0.7834], ["N", 0.8183, 0.7953, 0.7637], ["Al", 0.9187, 0.2977, 0.624], ["N", 0.7768, 0.5521, 0.3465], ["Al", 0.5261, 0.3294, 0.2592], ["N", 0.1647, 0.4431, 0.3409], ["N", 0.6207, 0.1853, 0.5958], ["N", 0.7145, 0.7655, 0.19], ["N", 0.6896, 0.3214, 0.2045], ["Al", 0.3179, 0.2588, 0.1478], ["N", 0.9609, 0.729, 0.235], ["O", 0.3887, 0.0946, 0.6051], ["N", 0.9653, 0.5385, 0.4968], ["Si", 0.4554, 0.2192, 0.9485], ["Al", 0.0812, 0.9267, 0.7157], ["N", 0.2902, 0.264, 0.9721], ["O", 0.1076, 0.4944, 0.931], ["Si", 0.8057, 0.5507, 0.9736], ["Al", 0.9941, 0.9813, 0.9353], ["N", 0.1823, 0.1759, 0.4073], ["N", 0.9965, 0.8229, 0.6155], ["Al", 0.1127, 0.5559, 0.4479], ["Si", 0.3839, 0.8077, 0.1282], ["Al", 0.534, 0.5831, 0.3885], ["Al", 0.9096, 0.5591, 0.24], ["N", 0.0094, 0.3737, 0.7333], ["O", 0.0037, 0.0456, 0.7811], ["O", 0.2669, 0.673, 0.859], ["Al", 0.5073, 0.8893, 0.4216], ["Al", 0.0793, 0.2935, 0.347], ["O", 0.4475, 0.0659, 0.3975], ["Al", 0.6417, 0.007, 0.9358], ["Al", 0.5196, 0.5959, 0.9678], ["Al", 0.8242, 0.2548, 0.264], ["N", 0.8965, 0.1675, 0.1471], ["Al", 0.1385, 0.7374, 0.2302], ["N", 0.4824, 0.2416, 0.107], ["Si", 0.9305, 0.3202, 0.8489], ["Si", 0.6007, 0.807, 0.1065], ["Al", 0.6709, 0.4206, 0.8532], ["O", 0.587, 0.3997, 0.7224], ["Al", 0.6791, 0.7522, 0.831], ["N", 0.5934, 0.5427, 0.5305], ["N", 0.6318, 0.8424, 0.9593], ["O", 0.5798, 0.2869, 0.4098], ["Si", 0.2643, 0.3801, 0.6373], ["N", 0.371, 0.2979, 0.3104], ["N", 0.9003, 0.924, 0.1206], ["N", 0.4017, 0.364, 0.5704], ["Al", 0.5919, 0.2282, 0.7539], ["N", 0.7986, 0.7418, 0.525], ["Si", 0.9716, 0.8885, 0.2501], ["Si", 0.8201, 0.0492, 0.0809], ["Al", 0.9569, 0.7385, 0.826], ["Al", 0.3216, 0.1387, 0.3342], ["N", 0.6064, 0.2813, 0.9171], ["N", 0.4761, 0.6919, 0.0816], ["Si", 0.1571, 0.4327, 0.1933], ["Al", 0.3241, 0.9485, 0.5998], ["N", 0.9052, 0.6695, 0.9677], ["O", 0.205, 0.4702, 0.5462], ["N", 0.9886, 0.1802, 0.5394], ["O", 0.435, 0.2301, 0.7935], ["N", 0.4193, 0.5944, 0.6844], ["Si", 0.0277, 0.2041, 0.0878], ["Al", 0.2621, 0.428, 0.9612], ["N", 0.1238, 0.2841, 0.1758], ["N", 0.5309, 0.5011, 0.2434], ["N", 0.106, 0.0763, 0.0307], ["Si", 0.1704, 0.1752, 0.9293], ["Al", 0.9426, 0.6575, 0.5994], ["Al", 0.32, 0.1594, 0.723], ["Si", 0.8448, 0.85, 0.6247], ["N", 0.3606, 0.8845, 0.747], ["N", 0.0721, 0.8509, 0.8679], ["N", 0.8034, 0.5403, 0.1184], ["Si", 0.13, 0.1364, 0.5381], ["Al", 0.7411, 0.7204, 0.3489], ["O", 0.5906, 0.7518, 0.6973], ["O", 0.5917, 0.9335, 0.5383], ["Al", 0.889, 0.0655, 0.4756], ["N", 0.0209, 0.6178, 0.739], ["Al", 0.0728, 0.8616, 0.4786], ["N", 0.4717, 0.0635, 0.9543], ["N", 0.6646, 0.5828, 0.9041], ["Al", 0.3082, 0.7213, 0.4027], ["Si", 0.5043, 0.4763, 0.624], ["N", 0.378, 0.823, 0.5086], ["N", 0.7948, 0.3607, 0.5359], ["N", 0.5838, 0.7398, 0.4009], ["O", 0.0426, 0.5174, 0.1579], ["Al", 0.4801, 0.0591, 0.1255], ["N", 0.8359, 0.0323, 0.9314], ["Al", 0.1957, 0.7801, 0.9418], ["O", 0.1394, 0.7056, 0.0672], ["Al", 0.6927, 0.4847, 0.2166], ["Al", 0.2095, 0.9901, 0.1232], ["N", 0.3183, 0.0897, 0.1811], ["N", 0.2962, 0.8814, 0.0221], ["Al", 0.6574, 0.0302, 0.6273], ["Si", 0.6994, 0.2575, 0.488], ["O", 0.3698, 0.5696, 0.3932], ["N", 0.67, 0.0759, 0.0905], ["N", 0.2379, 0.4492, 0.7717], ["N", 0.0351, 0.2574, 0.9414], ["N", 0.8287, 0.4198, 0.8994], ["O", 0.4065, 0.504, 0.9114], ["O", 0.8455, 0.2302, 0.7606], ["N", 0.8172, 0.0012, 0.6166], ["N", 0.2834, 0.4682, 0.1206], ["Al", 0.8524, 0.7614, 0.1068], ["Al", 0.3146, 0.4154, 0.4117], ["N", 0.9265, 0.365, 0.3274], ["Al", 0.0405, 0.5984, 0.0254], ["Al", 0.4792, 0.1904, 0.5043], ["Al", 0.6446, 0.6973, 0.5559], ["N", 0.9604, 0.9462, 0.3868], ["Al", 0.4347, 0.7629, 0.6666], ["N", 0.3087, 0.7288, 0.2346]]}, "structure_after_r2scan": {"lattice_angstrom": [[11.506, 0.138, -0.2], [0.138, 11.024, -0.112], [-0.2, -0.112, 11.535]], "sites_fractional": [["Al", 0.3558, 0.9586, 0.8895], ["Al", 0.8604, 0.0714, 0.7718], ["N", 0.4983, 0.9042, 0.1671], ["N", 0.1501, 0.7227, 0.4088], ["O", 0.21, 0.2411, 0.6404], ["N", 0.1637, 0.9858, 0.5781], ["Si", 0.8639, 0.4537, 0.4322], ["Si", 0.0851, 0.4916, 0.7793], ["Al", 0.3956, 0.5794, 0.1908], ["O", 0.2376, 0.0876, 0.8339], ["O", 0.7782, 0.1596, 0.4016], ["Al", 0.6422, 0.2386, 0.0759], ["O", 0.1183, 0.9032, 0.2185], ["Si", 0.3313, 0.5645, 0.7967], ["O", 0.6395, 0.0652, 0.7872], ["N", 0.8169, 0.7982, 0.7635], ["Al", 0.9201, 0.2987, 0.6231], ["N", 0.7812, 0.5527, 0.3434], ["Al", 0.527, 0.3269, 0.2644], ["N", 0.1638, 0.4492, 0.3348], ["N", 0.6218, 0.188, 0.5979], ["N", 0.7154, 0.7667, 0.1924], ["N", 0.6875, 0.3162, 0.2103], ["Al", 0.3174, 0.2626, 0.151], ["N", 0.9684, 0.7241, 0.2313], ["O", 0.3889, 0.094, 0.6065], ["N", 0.9719, 0.5347, 0.497], ["Si", 0.4508, 0.2236, 0.9492], ["Al", 0.0864, 0.9188, 0.7127], ["N", 0.2904, 0.2673, 0.974], ["O", 0.1157, 0.4991, 0.9275], ["Si", 0.8024, 0.5493, 0.9761], ["Al", 0.0081, 0.9868, 0.9241], ["N", 0.1827, 0.1761, 0.4077], ["N", 0.995, 0.8209, 0.6118], ["Al", 0.1126, 0.561, 0.444], ["Si", 0.3871, 0.8096, 0.1292], ["Al", 0.5316, 0.5832, 0.3926], ["Al", 0.9087, 0.552, 0.2354], ["N", 0.0107, 0.37, 0.7366], ["O", 0.0147, 0.0462, 0.7745], ["O", 0.2696, 0.6755, 0.8595], ["Al", 0.5052, 0.8931, 0.4338], ["Al", 0.0832, 0.2944, 0.3385], ["O", 0.4468, 0.0599, 0.4037], ["Al", 0.6228, 0.0062, 0.9349], ["Al", 0.5182, 0.6033, 0.9598], ["Al", 0.8261, 0.2498, 0.2634], ["N", 0.9011, 0.1706, 0.142], ["Al", 0.1422, 0.7387, 0.2297], ["N", 0.48, 0.2401, 0.1098], ["Si", 0.9306, 0.3215, 0.8463], ["Si", 0.6027, 0.8086, 0.1059], ["Al", 0.6692, 0.4182, 0.8557], ["O", 0.5867, 0.3974, 0.7245], ["Al", 0.6814, 0.752, 0.8299], ["N", 0.5873, 0.5479, 0.536], ["N", 0.6286, 0.8379, 0.959], ["O", 0.578, 0.2839, 0.4123], ["Si", 0.2677, 0.3805, 0.6311], ["N", 0.3722, 0.2974, 0.3127], ["N", 0.8958, 0.9231, 0.1251], ["N", 0.4042, 0.3613, 0.5706], ["Al", 0.5829, 0.2269, 0.7566], ["N", 0.7956, 0.7396, 0.5279], ["Si", 0.9714, 0.8894, 0.2496], ["Si", 0.827, 0.0499, 0.0681], ["Al", 0.9511, 0.7375, 0.832], ["Al", 0.3212, 0.1378, 0.3358], ["N", 0.5963, 0.2873, 0.9229], ["N", 0.4764, 0.6885, 0.0828], ["Si", 0.1567, 0.4343, 0.1904], ["Al", 0.3221, 0.9468, 0.6003], ["N", 0.901, 0.6685, 0.9712], ["O", 0.2106, 0.4714, 0.5378], ["N", 0.9899, 0.1774, 0.5403], ["O", 0.4288, 0.2321, 0.7955], ["N", 0.4211, 0.5921, 0.6943], ["Si", 0.028, 0.2061, 0.0847], ["Al", 0.2648, 0.4348, 0.9668], ["N", 0.1282, 0.2817, 0.1742], ["N", 0.532, 0.5011, 0.2488], ["N", 0.1112, 0.077, 0.0271], ["Si", 0.1708, 0.1799, 0.9307], ["Al", 0.9412, 0.6534, 0.6004], ["Al", 0.3174, 0.1559, 0.7237], ["Si", 0.8444, 0.8492, 0.6269], ["N", 0.3557, 0.8856, 0.7473], ["N", 0.074, 0.8451, 0.8655], ["N", 0.797, 0.5345, 0.1174], ["Si", 0.1296, 0.1359, 0.5342], ["Al", 0.7342, 0.7209, 0.3505], ["O", 0.5894, 0.7518, 0.7002], ["O", 0.5978, 0.9249, 0.5492], ["Al", 0.8886, 0.0639, 0.4778], ["N", 0.0136, 0.6165, 0.7418], ["Al", 0.0708, 0.8604, 0.4787], ["N", 0.4629, 0.0633, 0.9549], ["N", 0.6627, 0.5841, 0.9032], ["Al", 0.3105, 0.7238, 0.4025], ["Si", 0.5051, 0.4772, 0.6259], ["N", 0.3825, 0.8203, 0.5141], ["N", 0.7971, 0.3632, 0.5312], ["N", 0.5816, 0.7428, 0.3988], ["O", 0.0363, 0.5073, 0.1467], ["Al", 0.4672, 0.0616, 0.1226], ["N", 0.8564, 0.0358, 0.9252], ["Al", 0.1941, 0.7751, 0.9472], ["O", 0.1418, 0.7021, 0.0692], ["Al", 0.691, 0.4845, 0.2178], ["Al", 0.2077, 0.9888, 0.1256], ["N", 0.3165, 0.0893, 0.1836], ["N", 0.2944, 0.8809, 0.0234], ["Al", 0.6599, 0.0306, 0.6347], ["Si", 0.6987, 0.2571, 0.4896], ["O", 0.3718, 0.5703, 0.3954], ["N", 0.68, 0.0768, 0.0734], ["N", 0.2368, 0.4503, 0.7627], ["N", 0.0352, 0.2616, 0.9419], ["N", 0.8265, 0.418, 0.8973], ["O", 0.4038, 0.5017, 0.9142], ["O", 0.8476, 0.2314, 0.7551], ["N", 0.8181, 0.0048, 0.6193], ["N", 0.2825, 0.4685, 0.125], ["Al", 0.8503, 0.7608, 0.1113], ["Al", 0.3131, 0.4191, 0.4098], ["N", 0.9299, 0.3627, 0.3245], ["Al", 0.0394, 0.5978, 0.0248], ["Al", 0.4781, 0.1941, 0.5093], ["Al", 0.6413, 0.7081, 0.5563], ["N", 0.9607, 0.9462, 0.386], ["Al", 0.4352, 0.7607, 0.6715], ["N", 0.3139, 0.735, 0.2357]]}, "run_times": ["r²SCAN and HSE06 on the channel's crystal in our DFT code (4 atoms): 11 s on 16 vCPUs (Intel Xeon).", "melt and quench of the insulator on the channel with PET-MAD, 10 runs (317 atoms): 790 to 1,867 s each on 16 vCPUs (AMD EPYC, Intel Xeon).", "r²SCAN relaxation of the stack in our DFT code, 10 runs (407 atoms): 288 to 998 s each on 16 vCPUs (AMD EPYC, Intel Xeon).", "melt, quench and vibrations of the glass with PET-MAD, on its energy's gradient, 6 runs (133 atoms): 2,555 to 2,663 s each on 4 vCPUs (Intel Xeon).", "r²SCAN relaxation of the glass in our DFT code, 6 runs (133 atoms): 135 to 362 s each on 16 vCPUs (AMD EPYC, Intel Xeon).", "levels of the glass in our DFT code, once with HSE06 and twice with dielectric-dependent PBE0, 6 runs (133 atoms): 129 to 363 s each on 16 vCPUs (AMD EPYC, Intel Xeon)."]}